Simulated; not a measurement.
{"formula": "La3CoSn", "space_group": "P-1", "property": "plasma frequency and Fermi velocity", "method": {"name": "r²SCAN", "program": "The DFT code and BoltzTraP2 26.3.1", "known_error": "In our tests on 28 metals, its plasma frequencies missed the measured ones by 13% in the median and were mostly too high, most of all in the magnets Fe and FeSn, at 1.7 and 2.6 times the measured."}, "notes": ["BoltzTraP2 interpolated the bands from 2794 irreducible k-points. The sums over the Fermi surface are at 300 K, without spin–orbit coupling. The plasma frequency is Drude's, unscreened. All electrons are taken to have one mean free path λ, which isn't calculated. Correlations that make electrons heavier are left out.", "The remaining notes are on the crystal's structure and ground state.", "r²SCAN puts the magnetic metals Cr, Fe and Co too low in energy beside many of their compounds, so one that has been made can seem unstable, most of all where that element is among its competing phases."], "caution": "The crystal's structure or ground state is in some doubt; see the notes after the results.", "structure": {"cell": {"a": 6.159, "b": 6.959, "c": 7.249, "alpha": 107.98, "beta": 100.1, "gamma": 92.47}, "sites": [["La", "2i", 0.1746, 0.3858, 0.156], ["La", "2i", 0.2945, 0.3, 0.66], ["La", "2i", 0.3129, 0.854, 0.7673], ["Co", "2i", 0.438, 0.6897, 0.0094], ["Sn", "2i", 0.1898, 0.9027, 0.25]], "relaxed_in": "r²SCAN", "starting_structure": "a calculated one from the Alexandria database"}, "values": {"plasma_frequency_eV": 2.09, "rms_fermi_velocity_1e5_m_per_s": 2.44, "resistivity_times_mean_free_path_1e-16_ohm_m2": 29.7, "lowest_plasma_frequency_eV": 1.76, "highest_plasma_frequency_eV": 2.36, "resistivity_times_mean_free_path_along_best_axis_1e-16_ohm_m2": 23.7, "resistivity_times_mean_free_path_along_worst_axis_1e-16_ohm_m2": 39.1}, "ground_state": {"method": "r²SCAN", "program": "dft", "energy_above_hull_meV_per_atom": 67, "magnetic_order": "none"}, "notes_on_the_results": {"notes": ["The plasma frequency is 2.36 eV at 22° from [101], 2.10 at 23° from [01−1] and 1.76 at 13° from [1−1−1], with a root mean square of 2.09. On their own k-mesh, these sums have 0.81 states per eV and atom at the Fermi level.", "The resistivity times λ is 23.7 × 10⁻¹⁶ Ω m² at 20° from [101], 30.0 at 22° from b and 39.1 at 15° from [1−1−1], with a harmonic mean of 29.7.", "The remaining notes are on the crystal's structure and ground state.", "Another structure of this formula, one from Alexandria in space group Pm-3m, lies 38 meV per atom below the crystal."]}, "run_times": {"this_property": ["r²SCAN single point with band energies, 8 runs (10 atoms, 180 k-points): from 38 s (bands at 141 k-points) to 2.0 min (bands at 1,397 k-points) on 16 vCPUs (Intel Xeon), summing to 9.4 min.", "BoltzTraP2, band interpolation and Boltzmann transport, 4 runs (10 atoms): from 3 s (6 bands, 141 irreducible k-points) to 36 s (7 bands, 2,794 irreducible k-points) on 4 vCPUs (AMD EPYC), summing to 49 s.", "Together these used 2.6 vCPU-hours."]}}